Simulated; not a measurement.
{"formula": "Sc2InGa", "space_group": "P4/mmm", "property": "electric field gradients and quadrupole couplings", "method": {"name": "r²SCAN", "program": "dft", "known_error": "In our tests on 74 crystals, none a known magnet or with a U, 83 quadrupole couplings lay typically 10% from the measured ones, but small ones can be far off, and in four salts with nearly degenerate d orbitals Fe's Mössbauer splittings were mostly 1.6 to 3 times too large."}, "notes": ["The gradients are for atoms at rest. Vzz is the tensor's principal value of largest size. A coupling is the size of eQVzz/h, for the isotope's tabulated quadrupole moment Q (Stone, IAEA, INDC(NDS)-0833, 2021).", "Spin–orbit coupling is left out, which can move the gradients at and beside In. In our tests it moved some heavy elements' by next to nothing, and Bi's in Bi₂Se₃ by over half.", "The gradients are those of the magnetic state, whose order, uneven filling of the orbitals or slight distortion can give a site a gradient or an asymmetry that the structure's symmetry forbids. Where it makes a site's atoms differ, the largest is given. An NQR line leaves out the hyperfine field of that order, which would split it.", "The remaining notes are on the crystal's structure and ground state.", "r²SCAN can give a metal moments that are too large, or that the real one lacks, and can choose the wrong order."], "caution": "Some of these results are doubtful; see the notes after them.", "structure": {"cell": {"a": 3.126, "c": 8.359}, "sites": [["Sc", "2g", 0, 0, 0.2702], ["In", "1c", 0.5, 0.5, 0], ["Ga", "1d", 0.5, 0.5, 0.5]], "relaxed_in": "r²SCAN", "starting_structure": "a calculated one from the Alexandria database"}, "values": {"sites": {"Sc": {"Vzz_1e21_V_per_m2": 0.51, "asymmetry": 0.0, "isotope": "45Sc", "quadrupole_coupling_size_MHz": 2.69, "highest_NQR_line_MHz": 0.576}, "In": {"Vzz_1e21_V_per_m2": -11.6, "asymmetry": 0.0, "isotope": "115In", "quadrupole_coupling_size_MHz": 217, "highest_NQR_line_MHz": 36.2}, "Ga": {"Vzz_1e21_V_per_m2": -9.3, "asymmetry": 0.0, "Vzz_axis": "along c", "isotope": "69Ga", "quadrupole_coupling_size_MHz": 38.4, "highest_NQR_line_MHz": 19.2}}}, "ground_state": {"method": "r²SCAN", "program": "dft", "energy_above_hull_meV_per_atom": 28, "magnetic_order": "antiferromagnetic"}, "notes_on_the_results": {"notes": ["By Löwdin's projections, Ga's p orbital along the axis of Vzz holds 1.04 electrons, and the two across it 0.76 each on average. These counts move charge from anions to cations, so they compare only between sites with like neighbours, and to about 0.03 electron. In our tests such counts followed large changes of a gradient, but not always those of about 10%.", "At Sc and In, a coarser mesh of k-points may change the gradient by up to a quarter, or by 0.04 × 10²¹ V/m² where it is small."]}, "run_times": {"this_property": ["r²SCAN single point with electric field gradients, 2 runs (4 atoms, spin-polarised): 38 s (4,732 k-points) and 98 s (12,168 k-points) on 16 vCPUs (AMD EPYC).", "r²SCAN single point (4 atoms, 2,560 k-points, spin-polarised): 1.7 min on 4 vCPUs (AMD EPYC).", "Together these used 43 vCPU-minutes."]}}